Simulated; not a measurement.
{"formula": "CdMn2TiO6", "space_group": "R3", "property": "electric field gradients and quadrupole couplings", "method": {"name": "r²SCAN+U (U = 1.7 eV on Mn and 1.4 eV on Ti)", "program": "dft", "known_error": "In our tests on 74 crystals, none a known magnet or with a U, 83 quadrupole couplings lay typically 10% from the measured ones, but small ones can be far off, and in four salts with nearly degenerate d orbitals Fe's Mössbauer splittings were mostly 1.6 to 3 times too large."}, "notes": ["The gradients are for atoms at rest. Vzz is the tensor's principal value of largest size. A coupling is the size of eQVzz/h, for the isotope's tabulated quadrupole moment Q (Stone, IAEA, INDC(NDS)-0833, 2021). A site's number counts its element's sites in the structure's order.", "The gradients are those of the magnetic state, whose order, uneven filling of the orbitals or slight distortion can give a site a gradient or an asymmetry that the structure's symmetry forbids. Where it makes a site's atoms differ, the largest is given. An NQR line leaves out the hyperfine field of that order, which would split it.", "The remaining notes are on the crystal's structure and ground state.", "In our tests on oxides, the gap in r²SCAN with a U missed measured ones by 0.5 eV on average, and was about as often too wide as too narrow.", "r²SCAN+U can choose the wrong magnetic order, or give one to a crystal that really has none."], "structure": {"cell": {"a": 5.144, "c": 14.407}, "sites": [["Cd", "3a", 0, 0, 0], ["Mn", "3a", 0, 0, 0.2126], ["Mn", "3a", 0, 0, 0.7272], ["Ti", "3a", 0, 0, 0.5211], ["O", "9b", 0.0138, 0.6998, 0.1309], ["O", "9b", 0.072, 0.3439, 0.2814]], "relaxed_in": "r²SCAN+U (U = 1.7 eV on Mn and 1.4 eV on Ti)", "starting_structure": "a calculated one from the Alexandria database"}, "values": {"sites": {"Cd": {"Vzz_1e21_V_per_m2": 7.15, "asymmetry": 0.0}, "Mn1": {"Vzz_1e21_V_per_m2": 0.23, "asymmetry": 0.0, "Vzz_axis": "along c", "isotope": "55Mn", "quadrupole_coupling_size_MHz": 1.87, "highest_NQR_line_MHz": 0.561}, "Mn2": {"Vzz_1e21_V_per_m2": -0.32, "asymmetry": 0.0, "Vzz_axis": "along c", "isotope": "55Mn", "quadrupole_coupling_size_MHz": 2.54, "highest_NQR_line_MHz": 0.761}, "Ti": {"Vzz_1e21_V_per_m2": 2.93, "asymmetry": 0.0, "isotope": "49Ti", "quadrupole_coupling_size_MHz": 17.5, "highest_NQR_line_MHz": 3.76}, "O1": {"Vzz_1e21_V_per_m2": 4.31, "asymmetry": 0.56, "isotope": "17O", "quadrupole_coupling_size_MHz": 2.67, "highest_NQR_line_MHz": 0.759}, "O2": {"Vzz_1e21_V_per_m2": 6.38, "asymmetry": 0.7, "isotope": "17O", "quadrupole_coupling_size_MHz": 3.95, "highest_NQR_line_MHz": 1.1}}}, "ground_state": {"method": "r²SCAN+U", "program": "dft", "energy_above_hull_meV_per_atom": 28, "magnetic_order": "ferromagnetic"}, "notes_on_the_results": {"notes": ["By Löwdin's projections, Mn1's d orbitals hold 4.97 electrons, and dxy + dx²−y² − (dxz + dyz)/2 − dz² is +0.01, with z along the axis of Vzz; Mn2's d orbitals hold 5.18 electrons, and dxy + dx²−y² − (dxz + dyz)/2 − dz² is −0.01, with z along the axis of Vzz. These counts move charge from anions to cations, so they compare only between sites with like neighbours, and to about 0.03 electron. A positive imbalance makes Vzz more positive, but uneven p orbitals, which aren't counted, often outweigh it.", "The remaining notes are on the crystal's structure and ground state.", "The gap depends on the magnetic order: on the k-points of the final runs in r²SCAN+U, an order with opposed spins at +2.7 meV per Mn has a gap about 0.4 eV wider than the given order's."]}, "run_times": {"this_property": ["r²SCAN+U single point with electric field gradients (10 atoms, 8×8×8 k-mesh, spin-polarised): 27 s on 16 vCPUs (Intel Xeon).", "r²SCAN+U single point (10 atoms, 8×8×8 k-mesh, spin-polarised): 13 s on 16 vCPUs (AMD EPYC).", "Together these used 11 vCPU-minutes."]}}